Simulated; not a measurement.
{"formula": "BaSrCa2Te4", "space_group": "P2/m", "property": "surface energy and band edges", "of": {"face": "(1 0 -1)", "terminations": ["Te, with SrCa at 0.11 Å beneath it as cut", "BaCaTe2, with Te at 3.19 Å beneath it as cut"]}, "method": {"name": "r²SCAN+rVV10 on a slab, with HSE06 for the band edges that are marked so", "program": "dft", "known_error": "In our tests on ten faces, ionisation energies were on average 0.4 eV off in HSE06 and 0.8 in r²SCAN, and up to 1.1 and 1.7 too low (MgO), and seven faces' affinities 0.3 and 0.4 eV off on average, and up to 0.9 and 1.2; the surface energy is untested."}, "notes": ["The cut breaks 4.6 Ca–Te (3.19 to 3.25 Å), 2.3 Ba–Te (3.41 Å) and 2.3 Sr–Te (3.36 Å) bonds per nm², for the two new faces together.", "The slab's two sides differ, so its energy and stress are their means, and any pair of numbers is in the order of the terminations.", "The slab is bare and stoichiometric. A learned potential (PET-OMat) chose its cut and starting positions, from which r²SCAN+rVV10 relaxed it, with its middle held. A reconstruction may have been missed.", "The remaining notes are on the crystal's structure and ground state.", "The gap in r²SCAN+rVV10 is typically 20 to 30% too narrow, by our tests.", "With spin–orbit coupling a gap in r²SCAN+rVV10 is usually too narrow, so it needn't be nearer the real one than the gap without."], "values": {"mean_surface_energy_J_per_m2": 0.42, "ionisation_energy_eV": [4.78, 4.44], "electron_affinity_eV": [2.93, 2.59], "ionisation_energy_hse06_eV": [4.96, 4.62], "electron_affinity_hse06_eV": [2.73, 2.39], "mean_tensile_surface_stress_averaged_over_directions_N_per_m": 0.7, "outer_atoms_move_out_from_slab_middle_A": [{"Te": 0.05}, {"Te": 0.02, "Ba": 0.05, "Ca": -0.17}]}, "structure": {"cell": {"a": 8.077, "b": 4.66, "c": 8.091, "beta": 109.4}, "sites": [["Ba", "1a", 0, 0, 0], ["Sr", "1e", 0.5, 0.5, 0], ["Ca", "1f", 0, 0.5, 0.5], ["Ca", "1g", 0.5, 0, 0.5], ["Te", "2m", 0.2503, 0, 0.7331], ["Te", "2n", 0.2632, 0.5, 0.2716]], "relaxed_in": "r²SCAN+rVV10", "starting_structure": "a calculated one from the Alexandria database", "slab": {"atoms": 24, "thickness_A": 19.8, "surface_cell": {"a": 4.66, "b": 9.34, "gamma": 90.0}}}, "ground_state": {"method": "r²SCAN+rVV10", "program": "dft", "energy_above_hull_meV_per_atom": 22, "magnetic_order": "none"}, "notes_on_the_results": {"notes": ["The values leave out spin–orbit coupling, which takes the crystal's gap from 1.85 to 1.59 eV, and can move both band edges."]}, "run_times": {"this_property": ["The learned potential PET-OMat, first guess at the structure, which DFT may not use (8 atoms): 6 s on 4 vCPUs (AMD EPYC).", "The learned potential PET-OMat, screening and relaxations of candidate slabs, 3 runs (at most 128 atoms): from 35 s (1 face) to 3.9 min (14 faces) on 16 vCPUs (AMD EPYC), summing to 5.8 min.", "r²SCAN+rVV10 relaxation in a fixed cell, 6 runs (cell with vacuum): from 18 s (32 atoms, 4 k-points, 4 steps) to 2.0 min (64 atoms, 4 k-points, 5 steps) on 16 vCPUs, summing to 5.2 min.", "r²SCAN+rVV10 single point, 9 runs (cell with vacuum): from 14 s (24 atoms, 15 k-points) to 97 s (64 atoms, 6 k-points) on 16 vCPUs, summing to 7.4 min.", "r²SCAN+rVV10 single point, 5 runs: from 20 s (8 atoms, 60 k-points) to 86 s (16 atoms, 15 k-points, cell with vacuum) on 4 vCPUs (Intel Xeon), summing to 3.8 min.", "r²SCAN+rVV10 single point with band energies, 3 runs (cell with vacuum): from 58 s (24 atoms, 15 k-points, bands at 18 k-points) to 6.3 min (64 atoms, 6 k-points, bands at 14 k-points) on 16 vCPUs (Intel Xeon), summing to 9.5 min.", "r²SCAN+rVV10 single point with band energies (8 atoms, 45 k-points, bands at 1 k-point): 15 s on 4 vCPUs (Intel Xeon).", "HSE06 single point with band energies (8 atoms, 45 k-points, bands at 1 k-point): 23 s on 16 vCPUs (Intel Xeon).", "HSE06 single point, 3 runs (cell with vacuum): from 31 s (16 atoms, 6 k-points) to 62 s (40 atoms, 2 k-points) on 16 vCPUs, summing to 2.6 min.", "Together these used 8.5 vCPU-hours.", "These runs were for 3 cuts of its faces together."]}}